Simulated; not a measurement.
{"series": "Loss of Cl from HfClₙ as a radical, in the gas", "what_changes": "the number of ligands, n", "about": "These values are gathered from the members' own records, and the series may have further members that aren't given here. A pair of members is compared in the methods that have both. The methods disagree on it if two put it in opposite orders, each by more than any stated margin, and it's otherwise too close to tell if one is within that margin. Signs are counted likewise. A percentage is null where the mean size is within the margin. Agreement between methods doesn't show that they're right.", "quantities": [{"quantity": "the reaction's enthalpy at 298 K, in kJ/mol", "methods_and_checks": ["Single points, in Gaussian bases, on PBE0-D3(BJ) structures, with shared vibrational and spin–orbit terms. CCSD(T) is in a triple-zeta basis, with MP2's correction to quadruple zeta. A member may never have been made. The check that follows covers only the members that are marked as within it. On 30 measured transition metals' bond enthalpies (nearly all to F, Cl or methyl, and none of them to Zr or Hf), ωB97M-V is off by a mean of 18 kJ/mol (4.8%), and passes the marks that were set beforehand."], "members": [{"member": "HfCl4", "ωB97M-V": 503.4, "PBE0-D3(BJ)": 499.5, "r²SCAN-D4": 505.4, "ωB97M(2)": 502.4, "CCSD(T)": 501.2}, {"member": "HfCl3", "note": "In ωB97M-V, HfCl2 is a mixture of spins (⟨S²⟩ is 0.19, against 0.00 for a pure singlet), and its energy isn't corrected for that.", "ωB97M-V": 490.7, "PBE0-D3(BJ)": 507.9, "r²SCAN-D4": 524.2, "ωB97M(2)": 498.9, "CCSD(T)": 487.8}, {"member": "HfCl2", "note": "In ωB97M-V, HfCl2 is a mixture of spins (⟨S²⟩ is 0.19, against 0.00 for a pure singlet), and its energy isn't corrected for that. HfCl has a degenerate ground state, whose spin–orbit lowering (about 17 kJ/mol to first order) is treated only roughly, and may be missed in part or wholly. Every method shares that error. Its own record has more doubts.", "ωB97M-V": 518.3, "PBE0-D3(BJ)": 519.0, "r²SCAN-D4": 532.3, "ωB97M(2)": 521.2, "CCSD(T)": 516.9}, {"member": "HfCl", "note": "HfCl has a degenerate ground state, whose spin–orbit lowering (about 17 kJ/mol to first order) is treated only roughly, and may be missed in part or wholly. Every method shares that error. Hf has a degenerate ground state, whose spin–orbit lowering (about 37 kJ/mol to first order) is treated only roughly, and may be missed in part or wholly. Every method shares that error. Its own record has more doubts.", "ωB97M-V": 470.3, "PBE0-D3(BJ)": 468.2, "r²SCAN-D4": 475.3, "ωB97M(2)": 472.8, "CCSD(T)": 472.5}], "agreement": {"margin": 4.0, "all methods": {"on_each_member's_sign": {"agree": 4, "disagree": 0}, "on_each_pair's_order": {"agree": 5, "disagree": 1}}, "PBE0-D3(BJ) against ωB97M-V": {"on_each_member's_sign": {"agree": 4, "disagree": 0}, "on_each_pair's_order": {"agree": 5, "disagree": 1}, "mean_difference": 2.98, "mean_absolute_difference_as_percent_of_the_mean_size": 1.2, "mean_absolute_difference_in_changes_between_members_as_percent_of_their_mean_size": 42.2}, "r²SCAN-D4 against ωB97M-V": {"on_each_member's_sign": {"agree": 4, "disagree": 0}, "on_each_pair's_order": {"agree": 5, "disagree": 1}, "mean_difference": 13.6, "mean_absolute_difference_as_percent_of_the_mean_size": 2.7, "mean_absolute_difference_in_changes_between_members_as_percent_of_their_mean_size": 66.0}, "ωB97M(2) against ωB97M-V": {"on_each_member's_sign": {"agree": 4, "disagree": 0}, "on_each_pair's_order": {"agree": 5, "disagree": 0, "too_close_to_tell": 1}, "mean_difference": 3.15, "mean_absolute_difference_as_percent_of_the_mean_size": 0.7, "mean_absolute_difference_in_changes_between_members_as_percent_of_their_mean_size": 17.9}, "CCSD(T) against ωB97M-V": {"on_each_member's_sign": {"agree": 4, "disagree": 0}, "on_each_pair's_order": {"agree": 6, "disagree": 0}, "mean_difference": -1.07, "mean_absolute_difference_as_percent_of_the_mean_size": 0.4, "mean_absolute_difference_in_changes_between_members_as_percent_of_their_mean_size": 10.3}}}, {"quantity": "the length of the bond that breaks, in Å", "methods_and_checks": ["Relaxed in PBE0-D3(BJ), in the DFT code. On 33 measured gas-phase bond lengths, PBE0-D3(BJ) is off by a mean of 0.009 Å (0.5%), and passes the marks that were set beforehand."], "members": [{"member": "HfCl4", "PBE0-D3(BJ)": 2.302}, {"member": "HfCl3", "PBE0-D3(BJ)": 2.307}, {"member": "HfCl2", "PBE0-D3(BJ)": 2.312}, {"member": "HfCl", "PBE0-D3(BJ)": 2.286}]}]}